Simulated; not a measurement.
{"formula": "CrMn2As4", "space_group": "C2/m", "property": "magnetic ground state among collinear orders", "method": {"name": "r²SCAN", "program": "dft", "known_error": "On metals of V to Ni other than oxides and halides in our tests, it told rightly whether a magnet has a net moment or is an antiferromagnet in 82 of 96, made strong magnets' net moments 14% too large on average, and gave moments to 13 of 22 that have no magnetic order. Its competing phases and elements may have used any of our builds. Put on one zero, their energies agreed within 0.13 meV per atom in nine of ten, but about one magnetic run in fifty ended in another state."}, "notes": ["The moments are spins alone, and a site's is that within a sphere whose radius is about 0.4 of its atom's shortest bond.", "A label such as As1 counts that element's sites, in the structure's order.", "The polarisation is averaged over about 0.1 eV.", "Moments that are too large can reverse the polarisation's sign, as they do in iron.", "r²SCAN puts the magnetic metals Cr, Fe and Co too low in energy beside many of their compounds, so one that has been made can seem unstable, most of all where that element is among its competing phases.", "In our tests r²SCAN made most magnetic metals' net moments too large, a few by over half. A weak moment can be several times too large, and even a large one may not be real."], "caution": "Some of these results are doubtful; see the notes after them.", "structure": {"cell": {"a": 12.806, "b": 3.588, "c": 6.308, "beta": 118.91}, "sites": [["Cr", "2a", 0, 0, 0], ["Mn", "4i", 0.26, 0, 0.2708], ["As", "4i", 0.1217, 0, 0.4511], ["As", "4i", 0.3723, 0, 0.0367]], "relaxed_in": "r²SCAN", "starting_structure": "a calculated one from the Alexandria database"}, "values": {"magnetic_order": "ferromagnetic", "kind_of_order_is_decided_in_this_method": true, "net_moment_μB_per_formula_unit": 8.46, "magnetisation_T": 0.78, "site_moments_μB": {"Cr": 2.7, "Mn": 3.3, "As1": -0.24, "As2": -0.23}, "spin_polarisation_at_fermi_level_percent": 49, "list_of_orders": [{"order": "parallel spins", "energy_meV_per_magnetic_atom": 0}, {"order": "spins opposed in none of the Cr–Mn pairs at 2.92 Å, all of the Mn–Mn pairs at 3.52 Å and none at 3.76 Å", "energy_meV_per_magnetic_atom": 41}, {"order": "spins opposed in none of the Cr–Mn pairs at 2.92 Å, none of the Mn–Mn pairs at 3.52 Å and all at 3.76 Å", "energy_meV_per_magnetic_atom": 43}, {"order": "Cr opposed to Mn (spins opposed in all of the Cr–Mn pairs at 2.92 Å, none of the Mn–Mn pairs at 3.52 Å and none at 3.76 Å)", "energy_meV_per_magnetic_atom": 80}]}, "ground_state": {"method": "r²SCAN", "program": "dft", "energy_above_hull_meV_per_atom": 81}, "notes_on_the_results": {"notes": ["By their coarse meshes of k-points, the list's energies can be several meV off.", "This is the lowest state found from 20 collinear starts. The list's distances and energies, per Cr or Mn atom, are from rougher runs with fewer k-points, on the structure relaxed from parallel spins. With the two compared states relaxed and with the full k-points, the best other state lies 30 meV per Cr or Mn atom higher. The list leaves out further states, from +51 up.", "The best other state, which lay at +41 meV per Cr or Mn atom in the rougher runs, has relaxed into a structure that differs from the ground state's by a strain of up to 3.4% and shifts of up to 0.19 Å. A start with parallel spins that is relaxed from there reaches no clearly lower form."]}}